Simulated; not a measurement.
{"formula": "PbCrTcO6", "space_group": "P312", "property": "relaxed structure and formation energy", "method": {"name": "r²SCAN", "program": "dft", "known_error": "On oxides and halides in our tests, it missed measured formation enthalpies by 0.07 eV per atom and volumes by 1% on average. Its competing phases and elements may have used any of our builds. Put on one zero, their energies agreed within 0.13 meV per atom in nine of ten, but about one magnetic run in fifty ended in another state."}, "notes": ["A learned potential took the relaxation's first steps, and DFT finished it. No distortion of lower symmetry was looked for, except any that an order of spins or orbitals brings, so the crystal may be unstable against one.", "The values with spin–orbit coupling rest on a further run, with no atom moved and the spins started along c. All the others leave it out. In our tests on four compounds of Pb, formation energies lay 0.12 eV per atom below measured enthalpies on average without the coupling, and 0.03 below with it.", "The hull is built from a list of measured and predicted phases of these elements, in the same method. Most of those were relaxed by a learned potential and then loosely by DFT, which in a few left the potential's cell as it was.", "In our tests the cohesive energies of 22 transition metals missed by 0.4 eV per atom on average, and a compound carries its elements' errors in proportion.", "Without spin–orbit coupling, which lowers free atoms of Tl, Pb, Bi and Po, the cohesive energy is too high.", "The density takes Tc's mass number as 98.", "Our list of phases has no other structure of this formula, so none was compared.", "Technetium has no stable isotope, so this crystal is radioactive.", "r²SCAN can choose the wrong magnetic order, or give one to a crystal that really has none."], "caution": "Some of these results are doubtful; see the notes after them.", "values": {"formation_energy_eV_per_atom": -1.682, "energy_above_hull_meV_per_atom": 79, "cohesive_energy_eV_per_atom": 4.97, "band_gap_eV": 0.12, "gap_is_direct": false, "least_direct_gap_eV": 0.17, "density_g_per_cm3": 6.4, "volume_Å3_per_atom": 13.07, "magnetic_order": "ferromagnetic", "kind_of_order_is_decided_in_this_method": true, "net_moment_μB_per_formula_unit": 3.0, "formation_energy_with_spin_orbit_eV_per_atom": -1.643, "band_gap_with_spin_orbit_eV": 0.09, "dimensions_of_bonding": 3, "is_polar": false, "nearest_neighbours_Å": {"Tc–O": 1.89, "Cr–O": 1.93, "Pb–O": 2.5}, "neighbours": {"Pb": "6 O at 2.50 Å [PbO₆ octahedron, angles 86 to 95°]", "Cr": "6 O at 1.93 Å [CrO₆ octahedron, angles 78 to 98°]", "Tc": "6 O at 1.89 Å [TcO₆ octahedron, angles 79 to 98°]", "O": "1 Tc at 1.89 Å, 1 Cr at 1.93 Å (Tc–O–Cr 102°) and 1 Pb at 2.50 Å"}, "shortest_distances_of_other_pairs_Å": {"Cr–Tc": 2.96, "Pb–Cr": 3.93, "Pb–Tc": 3.93}, "lowest_mixture_of_other_formulas": [{"formula": "PbTc2O8", "space_group": "P31m", "share_of_atoms": 0.47, "formation_energy_eV_per_atom": -1.528, "structure_is_by_analogy": true}, {"formula": "Cr2O3", "space_group": "R-3c", "share_of_atoms": 0.224, "formation_energy_eV_per_atom": -2.435, "structure_is_from": "the Materials Project"}, {"formula": "Pb2CrO5", "space_group": "C2/m", "share_of_atoms": 0.171, "formation_energy_eV_per_atom": -1.671, "structure_is_from": "the Materials Project"}, {"formula": "Pb4Tc4O13", "space_group": "F-43m", "share_of_atoms": 0.135, "formation_energy_eV_per_atom": -1.562, "structure_is_from": "our own calculations"}], "energy_above_that_mixture_meV_per_atom": 79}, "structure": {"cell": {"a": 5.123, "c": 5.176}, "sites": [["Pb", "1a", 0, 0, 0], ["Cr", "1d", "1/3", "2/3", 0.5], ["Tc", "1f", "2/3", "1/3", 0.5], ["O", "6l", 0.3876, 0.0053, 0.7034]], "relaxed_in": "r²SCAN", "before_relaxation": {"source": "a calculated one from the Alexandria database", "space_group": "P312", "cell": {"a": 5.227, "c": 5.211}, "sites": [["Pb", "1a", 0, 0, 0], ["Cr", "1d", "1/3", "2/3", 0.5], ["Tc", "1f", "2/3", "1/3", 0.5], ["O", "6l", 0.3887, 0.0118, 0.7062]]}}, "notes_on_the_results": {"notes": ["Through its 6 O, Pb shares corners with 6 Cr and 6 Tc. Through its 6 O, Cr shares edges with 3 Tc, and corners with 6 Pb. Through its 6 O, Tc shares edges with 3 Cr, and corners with 6 Pb.", "The formation energy is relative to fcc Pb, antiferromagnetic bcc Cr, hcp Tc and O₂ molecules.", "The band gap is indirect, from a point near k = (0.33, 0.33, 0.42) to a point near k = (0.33, 0.33, 0.08). Both edges of the gap belong to the majority spin. The least direct gap within one spin lies at a point near k = (0.33, 0.33, 0.1). Here k is in the reciprocal axes of the conventional cell.", "Spin–orbit coupling changes the gap by at most a third, and on average narrows the direct gaps by under a third of the least one, so the bands are taken not to be inverted by it.", "Without a U, the gap in r²SCAN of a compound with moments on an open d shell can be several times too narrow."]}, "run_times": {"relaxation_and_ground_state": ["The learned potential PET-OMat, first guess at the structure, which DFT may not use (9 atoms): 9 s on 4 vCPUs (Intel Xeon).", "r²SCAN single point, 11 runs: from 9 s (9 atoms, 6×6×6 k-mesh, light settings) to 43 s (9 atoms, 8×8×8 k-mesh, spin-polarised) on 4 vCPUs (Intel Xeon), summing to 3.9 min.", "r²SCAN single point, 12 runs (spin-polarised): from 6 s (18 atoms, 108 k-points, light settings) to 2.0 min (36 atoms, 128 k-points) on 16 vCPUs, summing to 5.2 min.", "r²SCAN relaxation, 4 runs: from 5 s (9 atoms, 375 k-points, 5 steps) to 1.9 min (36 atoms, 45 k-points, spin-polarised, 5 steps) on 16 vCPUs, summing to 3.1 min.", "r²SCAN relaxation (9 atoms, 6×6×6 k-mesh, 6 steps): 25 s on 4 vCPUs (Intel Xeon).", "r²SCAN single point, 2 runs (spin-polarised, light settings): 24 s (9 atoms, 6×6×6 k-mesh) and 24 s (18 atoms, 108 k-points) on 4 vCPUs (Intel Xeon).", "r²SCAN single point (36 atoms, 48 k-points, spin-polarised, light settings): 49 s on 16 vCPUs (Intel Xeon).", "r²SCAN single point with band energies (9 atoms, 8×8×8 k-mesh, bands at 140 k-points, spin-polarised): 8 s on 16 vCPUs (AMD EPYC).", "r²SCAN single point with band energies, 3 runs (9 atoms, spin-polarised): from 26 s (5×5×5 k-mesh, bands at 16 k-points) to 61 s (8×8×8 k-mesh, bands at 26 k-points) on 4 vCPUs (Intel Xeon), summing to 2.1 min.", "r²SCAN+SOC single point with band energies, 2 runs (9 atoms, 5×5×5 k-mesh): 14 s (with a search for the band edges over many further k-points) and 19 s (bands at 16 k-points) on 16 vCPUs (Intel Xeon).", "Together these used 3.1 vCPU-hours."]}}